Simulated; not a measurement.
{"formula": "SrBi2O6", "space_group": "P-31m", "property": "relaxed structure and ground state", "method": {"name": "vdW-DF3-opt2", "program": "VASP 6.6.1", "in_general": "The crystal is relaxed with density functional theory in VASP, a plane-wave PAW code, using vdW-DF3-opt2, a nonlocal van der Waals functional, with spin. DFT starts from a learned potential's guess (PET-MAD or PET-OMat) where that lies near the starting structure, and from the starting structure too where the guess goes far. A few collinear magnetic orders are tried wherever a moment survives, and the relaxation keeps the starting symmetry unless such an order lowers it. All this is at 0 K, for perfectly ordered crystals, without zero-point energy, spin–orbit coupling or a Hubbard U. VASP gives the energies, forces and stresses, and our own optimiser moves the atoms and the cell, with the stress corrected for the finite cutoff."}, "values": {"volume_Å3_per_atom": 16.14, "density_g_per_cm3": 6.88, "formation_energy_eV_per_atom": -1.505, "band_gap_eV": 1.13, "least_direct_gap_eV": 1.42, "magnetic_order": "none"}, "structure": {"cell": {"a": 5.617, "c": 5.315}, "sites": [["Sr", "1a", 0, 0, 0], ["Bi", "2d", "1/3", "2/3", 0.5], ["O", "6k", 0.3698, 0, 0.2779]], "relaxed_in": "vdW-DF3-opt2", "starting_structure": "a measured one from the Crystallography Open Database", "before_relaxation": {"space_group": "P-31m", "cell": {"a": 5.541, "c": 5.34}, "sites": [["Sr", "1a", 0, 0, 0], ["Bi", "2d", "1/3", "2/3", 0.5], ["O", "6k", 0.3722, 0, 0.2764]]}}, "measured": ["Measured at an unlisted temperature: a = 5.541 Å and c = 5.340 Å (Kumada et al., Journal of Asian Ceramic Societies 2, 150, 2014; COD 1544910). The relaxed volume is 2.3% larger. In the measured cell, the relaxed fractional coordinates put every atom within 0.02 Å of its measured place."], "notes_on_the_results": {"notes": ["Relaxed SrBi₂O₆: space group P-31m, 9 atoms in the primitive cell, 16.14 Å³ per atom, 6.88 g/cm³", "Neighbours: Sr has 6 O at 2.55 Å [SrO₆ octahedron]. Bi has 6 O at 2.14 Å [BiO₆ octahedron, angles 81 to 95°]. O has 2 Bi at 2.14 Å (99° apart) and 1 Sr at 2.55 Å. The shortest Bi–Bi distance is 3.24 Å.", "Formation energy: −1.505 eV per atom, from fcc Sr (space group Fm-3m), rhombohedral Bi (space group R-3m) and O₂ molecules.", "Magnetism: no moments survive from a start with parallel spins.", "Band gap (vdW-DF3-opt2): 1.13 eV, indirect, from a point near k = (0.34, 0.33, 0.25) to Γ. The least direct gap is 1.42 eV, at Γ. Here k is in the reciprocal axes of the conventional cell."]}, "run_times": {"this_calculation": ["VASP, vdW-DF3-opt2 single point, 2 runs (9 atoms): 47 s (150 k-points) and 73 s (4×4×4 k-mesh, spin-polarised, light settings) on 16 vCPUs (Intel Xeon).", "The learned potential PET-OMat, finite-difference Hessian to precondition DFT's relaxation (9 atoms): 12 s on 4 vCPUs (AMD EPYC).", "VASP, vdW-DF3-opt2 relaxation (9 atoms, 4×4×4 k-mesh, 4 steps): 1.8 min on 16 vCPUs (Intel Xeon).", "VASP, vdW-DF3-opt2 single point with band energies (9 atoms, 80 k-points, bands at 81 k-points): 77 s on 16 vCPUs (AMD EPYC).", "Together these used 82 vCPU-minutes."]}}